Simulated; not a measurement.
{"what": "Modifying a surface, as before an etch: OH replaced by Br, on hydroxylated bixbyite In₂O₃(111), with 3.4 bridging OH per nm²", "coverage": "2 exchanges in the cell, which is 1.1 per nm², or 2 for each (1×1) cell of the unreconstructed face", "series": "The coverage changes, through 1, 2, 4 and 6 in the cell.", "method": "Plane-wave PAW DFT in our DFT code, with a smooth cutoff centred on 570 eV, a Γ-centred 2×2 mesh, a dipole correction, and Gaussian smearing of 0.02 eV, extrapolated to zero. Slabs and gases were relaxed in r²SCAN+rVV10. RPBE, rev-vdW-DF2 and HSE06 are single points on the r²SCAN+rVV10 structures and lattice, and of those only rev-vdW-DF2 has dispersion. The cell keeps the untreated lattice, so a modified layer can be strained. Energies have no zero-point, thermal or spin–orbit terms, and none is a barrier. Each slab's energy had a search for lower electronic states, spin-polarised ones included (a lighter one in HSE06). Each gas is the lowest of a few shapes, in each functional's own lowest spin, which needn't be the measured ground state.", "starting_surface": "In₄₈H₁₂O₇₈, over 177.7 Å². The slab was cut from the bulk crystal, with 3 trilayers, of which the lowest is held. Water was split on it, at places that were sought with the learned potential PET-MAD and ranked in r²SCAN+rVV10. Its back has the same ending, which is held too.", "search": "Basin hopping with short anneals, on the learned potentials PET-MAD-XS and PET-MAD-S (1.6), which have no spin, tried 5,624 structures, with the added atoms on the surface, in its bonds and beneath it. The lowest structures with other added elements were also tried here, first on a learned potential. The surface's own atoms could move, but none was added or lost beyond the exchange, which fixes only the net composition. A structure didn't count if a molecule had come off (but for a hydride that hydrogen bonds hold), if two like added atoms had bonded, if one lay among the held atoms, or if it stood over 6 Å above the starting top. DFT calculated 16 of them and relaxed 14, with PET-MAD-S choosing the optimiser's steps. The lowest in this cell needn't be the real surface's form, nor one that it can reach.", "known_errors": "This surface's values haven't been checked against measurements. On elemental metals, r²SCAN+rVV10 overbound 14 measured adatoms by a mean 12% of their bonds (0.41 eV), and RPBE erred by 5%. Against nine measured enthalpies of reactions among main-group gases, the bare electronic energies were off by a mean 2% (0.16 eV) in r²SCAN+rVV10, 8% in RPBE, 5% in rev-vdW-DF2 and 2% in HSE06. Against four of tungsten's fluorides, which also lack spin–orbit coupling, r²SCAN+rVV10 overbound by a mean 7% (0.9 eV). Removal energies haven't been checked against measurements, and aren't etch rates. They can jump by several eV between coverages, with how well the hole heals. Of about 1,600 whose remaining atoms another calculation also reached, a fifth were over 10% lower with the rest in its lowest known form. RPBE's removal energies can be far below the others'. In one test each on Si, TiN and HfO₂, relaxing the slabs in RPBE at its own volume raised them by 1, 5 and 19% (up to 0.65 eV), which closed under a fifth of that difference. A second search, twice as hard and from another seed, ended over 0.05 eV a cell above or below the first in 3 of 78 plain overlayers, and in 33 of 76 rebuilt layers. Those 33 differed by a median 3% of the mean reaction energy (0.04 eV), and four by over 10%. On the same structures and one k-point, VASP differed from our DFT code by a mean 0.7% in both 173 reaction energies (0.01 eV) and 100 removal energies (0.03 eV).", "lowest_structure_in_r²SCAN+rVV10": "The added atoms lie on the surface, and break none of its back bonds.", "reaction_energies_eV (negative is downhill)": [{"reaction": "OH(surface) + HBr(g) → Br(surface) + H₂O(g)", "mean_from_the_starting_surface": {"r²SCAN+rVV10": -1.27, "RPBE": -1.03, "rev-vdW-DF2": -1.15, "HSE06": -1.24}, "methods_on_its_sign": "they agree", "mean_from_1_to_2_in_the_cell": {"r²SCAN+rVV10": -1.25, "RPBE": -1.02, "rev-vdW-DF2": -1.14, "HSE06": -1.23}}, {"reaction": "OH(surface) + 1/2 Br₂(g) → Br(surface) + 1/2 O₂(g) + 1/2 H₂(g)", "mean_from_the_starting_surface": {"r²SCAN+rVV10": 0.69, "RPBE": 0.86, "rev-vdW-DF2": 0.83, "HSE06": 0.83}, "methods_on_its_sign": "they agree"}], "the_modified_layer": {"about": "All in r²SCAN+rVV10, as means over each group. For the surface's own atoms, two numbers are the values before and after the modification. Bonds are judged by distance. A back bond joins two of the starting surface's atoms, other than H and terminal groups, and counts as broken once it's 25% longer or another atom has gone into it. ICOHP (more negative for a stronger covalent bond, and not a bond energy) and the bond order ICOBI come from our DFT code's own, still provisional projection, and compare only between bonds of the same elements. Bader's charges are left out where their basins are in doubt. Löwdin's depend on the projection, and show only trends.", "added_atoms": [{"atoms": "2 Br, bonded to 2 In", "height_over_those_Å": 1.97, "Bader_charge_e": -0.63, "Löwdin_charge_e": -0.27, "Br–In": {"length_Å": 2.852, "range_Å": [2.78, 2.93], "ICOHP_eV": -2.61, "ICOBI": 0.4}}], "lowest_and_highest_added_atom_over_the_starting_top_Å": [-0.32, -0.31], "mean_distance_to_the_nearest_like_added_atom_Å": {"Br": 6.72}, "the_surface's_atoms": [{"atoms": "4 In, bonded to 1 Br of the added atoms", "rise_Å": -0.04, "Bader_charge_e": [1.97, 1.91], "change_of_Löwdin_charge_e": -0.08, "back_bonds_an_atom": {"before": 6.0, "kept": 5.0, "lost_in_the_exchange": 1.0}, "kept_back_bonds": {"to": "O", "length_Å": [2.204, 2.186], "ICOHP_eV": [-3.42, -3.52], "ICOBI": [0.414, 0.427]}}], "broken_back_bonds_in_the_cell": 0}, "levels_eV": {"about": "The edges are the highest filled and lowest empty levels on the mesh, from the vacuum over the top face. The whole slab's are often states of its untreated back, so the upper half's take only levels with a third or more of their weight above about the starting slab's middle, and can jump by 1 eV or more as a level crosses that share. They are a thin slab's, which may be surface states, and aren't the bulk's ionisation energy or electron affinity.", "edges": {"r²SCAN+rVV10": {"before": {"whole_slab": [-5.77, -4.0], "upper_half": [-5.77, -4.0]}, "after": {"whole_slab": [-6.48, -4.66], "upper_half": [-6.48, -4.66]}}, "HSE06": {"before": {"whole_slab": [-6.43, -3.7], "upper_half": [-6.43, -3.7]}, "after": {"whole_slab": [-7.16, -4.38], "upper_half": [-7.16, -4.38]}}}, "rise_of_the_vacuum_level_over_the_held_atoms'_potential": {"r²SCAN+rVV10": 0.72, "RPBE": 0.7, "rev-vdW-DF2": 0.67, "HSE06": 0.74}}, "other_structures": {"others_that_r²SCAN+rVV10_relaxed_to_within_0.01_to_0.2_eV_a_cell": 4}, "structure": {"about": "Relaxed in r²SCAN+rVV10, in Cartesian Å, and without its 89 deepest atoms.", "cell": [[14.324, 0.0, 0.0], [-7.162, 12.405, 0.0], [0.0, 0.0, 30.0]], "added": ["Br 1.89 4.88 12.33", "Br 1.98 11.60 12.32"], "others": ["H -4.13 8.03 12.63", "H -5.40 11.53 12.34", "H 5.49 11.34 12.33", "H -0.08 1.97 12.33", "O -4.08 8.13 11.68", "O -5.48 11.40 11.39", "O 5.50 11.44 11.37", "O 0.01 1.91 11.37", "O 6.93 8.30 11.02", "O 10.90 2.27 10.98", "O 3.67 1.82 10.98", "O 8.97 5.04 10.89", "O 7.02 2.14 10.87", "O 5.48 5.27 10.87", "O -1.83 11.59 10.78", "O -1.98 5.05 10.76", "O 3.80 8.20 10.76", "In 8.95 2.94 10.47", "In 5.21 3.20 10.47", "In 8.76 9.28 10.46", "In 7.31 6.29 10.45", "In 1.87 2.86 10.42", "In 10.91 0.19 10.41", "In -3.65 6.33 10.33", "In 7.21 0.03 10.30", "In 3.57 6.15 10.29", "In 7.17 12.38 10.21", "In 5.38 9.43 10.10", "In -1.68 3.07 10.09", "In -3.69 12.32 10.09", "In -0.30 6.03 9.99", "In 2.10 9.15 9.98", "In -1.78 9.66 9.95", "O -1.84 7.61 9.80", "O 1.52 7.02 9.79", "O 0.34 10.23 9.77", "O 9.09 0.78 9.56", "O 3.28 4.15 9.55", "O -3.89 10.18 9.47", "O 9.04 7.47 9.47", "O 0.28 3.93 9.46", "O 3.63 10.69 9.46", "O 7.20 10.48 9.30", "O 12.67 0.94 9.29", "O 1.64 0.96 9.28"]}, "run_times": ["r²SCAN+rVV10 relaxation of the starting surface in our DFT code, with other functionals' single points (138 atoms): 1,488 s on 16 vCPUs (Intel Xeon).", "r²SCAN+rVV10 relaxations of a gas in our DFT code, with other functionals' single points, 5 runs (2 to 3 atoms): 29 to 800 s each on 8 vCPUs (AMD EPYC).", "relaxations with the treatment undone, on the learned potential PET-MAD-S (1.6): 290 s on 16 vCPUs (Intel Xeon).", "HSE06 single points in our DFT code, from r²SCAN+rVV10's states (138 atoms): 56 s on one H200.", "basin hopping on the learned potentials PET-MAD-XS and PET-MAD-S (1.6), 2 runs (136 atoms): 1,582 to 2,167 s each on 16 vCPUs (AMD EPYC, Intel Xeon).", "r²SCAN+rVV10 relaxations of a coverage's candidates in our DFT code, with other functionals' single points (136 atoms): 5,416 s on 16 vCPUs (Intel Xeon).", "relaxations with a learned potential, and not DFT (136 atoms): 1 s on one shared H100.", "a look for atoms to remove, on the learned potential PET-MAD-S (1.6): 1 s on 16 vCPUs (Intel Xeon).", "HSE06 single points in our DFT code, from r²SCAN+rVV10's states (136 atoms): 2,892 s on 32 vCPUs (AMD EPYC 9755)."]}